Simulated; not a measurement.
{"formula": "Sr2PbF6", "space_group": "Immm", "property": "effective masses", "method": {"name": "r²SCAN without spin–orbit coupling or phonons, as the bare bands' conductivity masses, averaged over each edge's carriers at 300 K", "program": "Our DFT code and BoltzTraP2 26.3.1"}, "notes": ["A carrier's mass is the harmonic mean over directions.", "The distance to the next band is the least at one k-point, among the states within 0.1 eV of the edge.", "Spin–orbit coupling on its heavy atoms can change the masses markedly.", "Values are capped at 50 mₑ. A heavier mass is only rough, and the interpolation's noise can make it far too light.", "Coordinates of k are in the reciprocal axes of the conventional cell.", "The remaining notes are on the crystal's structure and ground state.", "Without spin–orbit coupling, the gap in r²SCAN of a halide of Tl or Pb is typically about 10% too narrow.", "With spin–orbit coupling a gap in r²SCAN is usually too narrow, so it needn't be nearer the real one than the gap without."], "caution": "Some of these results are doubtful; see the notes after them.", "values": {"electron_mass_mₑ": 0.92, "electron_masses_by_direction_mₑ": {"along a": 0.65, "along b": 0.73, "along c": 2.8}, "electron_density_of_states_mass_mₑ": 1.7, "effective_density_of_conduction_states_at_300_K_per_cm3": 5.4e+19, "conduction_bottom_at": "zone-boundary point k = (0, 0.5, 0.5)", "distance_to_the_next_conduction_band_eV": 0.75, "hole_mass_mₑ": 3.4, "hole_masses_by_direction_mₑ": {"along b": 2.1, "along a": 2.5, "along c": "over 50"}, "hole_density_of_states_mass_mₑ": 6.2, "effective_density_of_valence_states_at_300_K_per_cm3": 3.8e+20, "valence_top_at": "zone-boundary point k = (0.5, 0.5, 0.5)", "distance_to_the_next_valence_band_eV": 1.63}, "structure": {"cell": {"a": 4.126, "b": 5.838, "c": 12.368}, "sites": [["Sr", "4i", 0, 0, 0.3326], ["Pb", "2a", 0, 0, 0], ["F", "4h", 0, 0.2438, 0.5], ["F", "8l", 0, 0.2532, 0.1688]], "relaxed_in": "r²SCAN", "starting_structure": "a calculated one from the Alexandria database"}, "ground_state": {"method": "r²SCAN", "program": "our DFT code", "energy_above_hull_meV_per_atom": 0, "magnetic_order": "none"}, "repeats": [{"of": "a calculation of effective masses", "report": ["Carrier masses, on the structure that our DFT code relaxed, by BoltzTraP2 on VASP's bands in r²SCAN without spin–orbit coupling, whose gap is 5.44 eV. They are averaged over the carriers in all of a band edge's valleys at 300 K, with one relaxation time. Below, k is in the reciprocal axes of the conventional cell.", "Electrons, whose edge lies at the zone-boundary point k = (0, 0.5, 0.5): 0.65 mₑ along a, 0.73 along b and 2.82 along c, with a harmonic mean of 0.92. Their density-of-states mass, with all bands and valleys, is 1.67 mₑ. At the edge's own wavevector, the next band lies 1.06 eV higher. Among the states within 0.1 eV of the edge, that vertical distance falls to about 0.75 eV.", "Holes, whose edge lies at the zone-boundary point k = (0.5, 0.5, 0.5): 2.13 mₑ along b, 2.51 along a and 3100 along c, with a harmonic mean of 3.45. Their density-of-states mass, with all bands and valleys, is 6.18 mₑ. At the edge's own wavevector, the next band lies 1.76 eV lower. Among the states within 0.1 eV of the edge, that vertical distance falls to about 1.61 eV.", "A mass over 50 mₑ is only rough, and the interpolation's noise can make it far too light.", "Each run chooses its own uniform k-mesh, which here has 360 points, so part of any difference from another run may be the mesh's."], "run_times": {"this_calculation": ["BoltzTraP2, band interpolation and Boltzmann transport (9 atoms, 2 bands, 547 irreducible k-points): 6 s on 4 vCPUs (AMD EPYC)."]}}], "notes_on_the_results": {"notes": ["Holes, whose edge lies at the zone-boundary point k = (0.5, 0.5, 0.5): 2.13 mₑ along b, 2.49 along a and 3300 along c, with a harmonic mean of 3.44. Their density-of-states mass, with all bands and valleys, is 6.17 mₑ. At the edge's own wavevector, the next band lies 1.77 eV lower. Among the states within 0.1 eV of the edge, that vertical distance falls to about 1.63 eV."], "on_the_method": {"known_error": "We have no test on bands as narrow as its holes', whose masses depend strongly on the functional, and whose real carriers often hop as small polarons."}}, "run_times": {"this_property": ["Our DFT code, r²SCAN single point with band energies, 2 runs (9 atoms, 64 k-points): 5 s (bands at 1 k-point) and 13 s (bands at 66 k-points) on 4 vCPUs.", "Our DFT code, r²SCAN single point with band energies, 4 runs (9 atoms, 64 k-points): from 4 s (bands at 320 k-points) to 29 s (bands at 279 k-points) on 16 vCPUs, summing to 66 s.", "BoltzTraP2, band interpolation and Boltzmann transport (9 atoms, 2 bands, 547 irreducible k-points): 5 s on 4 vCPUs (AMD EPYC).", "Together these used 19 vCPU-minutes."]}}